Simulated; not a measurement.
{"formula": "Tl2InPaSe4", "space_group": "P2/m", "property": "magnetic ground state among collinear orders", "method": {"name": "r²SCAN+rVV10", "program": "dft", "known_error": "On compounds of Ce, Yb and the actinides in our tests, it told rightly whether a magnet has a net moment or is an antiferromagnet in 29 of 41, and gave moments to 30 of 43 that have no magnetic order. Its competing phases and elements may have used any of our builds. Put on one zero, their energies agreed within 0.13 meV per atom in nine of ten, but about one magnetic run in fifty ended in another state."}, "notes": ["The moments are spins alone, and a site's is that within a sphere whose radius is about 0.4 of its atom's shortest bond.", "The values with spin–orbit coupling rest on a further run, with no atom moved and the spins started along c. All the others leave it out.", "Few compounds of Pa have been made, so a missing competing phase is likelier than usual.", "A partly filled 5f shell has several states in r²SCAN, and a calculation can end in one that is up to 0.1 eV per atom above the lowest, with another gap and another ranking of the magnetic orders.", "The moments on protactinium are the spins alone, without the orbital moment, which opposes the spin and is usually as large or larger. The real moments on protactinium, and their order, may be quite different, or they may vanish.", "r²SCAN puts the filled 5f levels of protactinium too high and the empty ones too low, which can close a gap.", "r²SCAN+rVV10 can give a metal moments that are too large, or that the real one lacks, and can choose the wrong order."], "caution": "Some of these results are doubtful; see the notes after them.", "structure": {"cell": {"a": 7.488, "b": 4.106, "c": 7.908, "beta": 106.92}, "sites": [["Tl", "1a", 0, 0, 0], ["Tl", "1e", 0.5, 0.5, 0], ["In", "1f", 0, 0.5, 0.5], ["Pa", "1g", 0.5, 0, 0.5], ["Se", "2m", 0.2521, 0, 0.7069], ["Se", "2n", 0.2738, 0.5, 0.2913]], "relaxed_in": "r²SCAN+rVV10", "starting_structure": "a calculated one from the Alexandria database"}, "values": {"magnetic_order": "antiferromagnetic", "kind_of_order_is_decided_in_this_method": false, "net_moment_μB_per_formula_unit": 0.0, "site_moments_μB": {"Pa": [0.66, -0.66]}, "with_spin_orbit": {"sizes_of_spin_moments_μB": {"Pa": 0.58}}, "without_it_on_the_same_k_points": {"sizes_of_spin_moments_μB": {"Pa": 0.69}}, "list_of_orders": [{"order": "parallel spins", "energy_meV_per_magnetic_atom": 0}, {"order": "the ground state's order (spins opposed in none of the Pa–Pa pairs at 4.11 Å, none at 7.51 Å and all at 7.89 Å)", "energy_meV_per_magnetic_atom": 0.2}, {"order": "spins opposed in none of the Pa–Pa pairs at 4.11 Å, all at 7.51 Å and all at 7.89 Å", "energy_meV_per_magnetic_atom": 1.0}, {"order": "spins opposed in none of the Pa–Pa pairs at 4.11 Å, all at 7.51 Å and none at 7.89 Å", "energy_meV_per_magnetic_atom": 2.9}, {"order": "spins opposed in all of the Pa–Pa pairs at 4.11 Å, none at 7.51 Å and none at 7.89 Å", "energy_meV_per_magnetic_atom": 88}]}, "ground_state": {"method": "r²SCAN+rVV10", "program": "dft", "energy_above_hull_meV_per_atom": 64}, "notes_on_the_results": {"notes": ["By their coarse meshes of k-points, the list's energies can be several meV off.", "The magnetic order is undecided, since the lowest states are too close to rank with confidence. One of them has a net moment of 0.8 μB per formula unit, and the values are for another. Spins are parallel out to 7.49 Å, and opposed in all of the Pa–Pa pairs at 7.91 Å and in none at 8.21 Å. The spins form alternating (001) layers, 7.6 Å apart.", "This is the lowest state found from ten collinear starts. The list's distances and energies, per Pa, are from rougher runs with fewer k-points, on the structure relaxed from parallel spins. With the two compared states relaxed and with the full k-points, this state lies 0.4 meV per Pa below parallel spins. The list leaves out further states, from +35 up."]}}